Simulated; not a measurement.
{"formula": "Zr3Rh2IrZn3", "space_group": "P-62m", "property": "Bader charges", "method": {"name": "r²SCAN, with Bader's analysis of the density", "program": "our DFT code", "known_error": "In our tests on over 100 crystals, our DFT code's and VASP's mean charges of an element differed by 0.01 e in the median, and by about 0.3 e at most, in perchlorates, where our DFT code's match a calculation with all the electrons."}, "notes": ["A Bader charge is not an oxidation state: in a salt it's usually smaller, and in an alloy it also counts how the atoms share the space.", "Our own script averages the atoms' charges, and gives any maximum of the density on a bond between two like atoms of a non-metal or metalloid to those atoms.", "Electrons between the atoms, as in an electride, count as an atom's unless the density has a maximum there.", "The values leave out spin–orbit coupling."], "values": {"mean_charges_e": {"Zr": 1.63, "Rh": -1.66, "Ir": -1.45, "Zn": -0.05}, "mean_basin_volumes_Å3": {"Zr": 14.0, "Rh": 22.3, "Ir": 22.2, "Zn": 14.3}}, "structure": {"cell": {"a": 7.1, "c": 3.474}, "sites": [["Zr", "3f", 0.3974, 0, 0], ["Rh", "2d", "1/3", "2/3", 0.5], ["Ir", "1a", 0, 0, 0], ["Zn", "3g", 0.7336, 0, 0.5]], "relaxed_in": "r²SCAN", "starting_structure": "a calculated one from the Open Quantum Materials Database"}, "ground_state": {"method": "r²SCAN", "program": "our DFT code", "energy_above_hull_meV_per_atom": 97, "magnetic_order": "none"}, "run_times": {"this_property": ["Our DFT code, r²SCAN single point with Bader charges (9 atoms, 735 k-points): 55 s on 4 vCPUs (Intel Xeon)."]}}